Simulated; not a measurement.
{"formula": "Zr3Ti2Ga3", "space_group": "P6_3/mcm", "property": "plasma frequency and Fermi velocity", "method": {"name": "r²SCAN", "program": "The DFT code and BoltzTraP2 26.3.1", "known_error": "In our tests on 28 metals, its plasma frequencies missed the measured ones by 13% in the median and were mostly too high, most of all in the magnets Fe and FeSn, at 1.7 and 2.6 times the measured."}, "notes": ["BoltzTraP2 interpolated the bands from 429 irreducible k-points. The sums over the Fermi surface are at 300 K, without spin–orbit coupling. The plasma frequency is Drude's, unscreened. All electrons are taken to have one mean free path λ, which isn't calculated. Correlations that make electrons heavier are left out.", "These are the figures of the magnetic order that is given, and can change much with that order.", "The remaining notes are on the crystal's structure and ground state.", "r²SCAN can give a metal moments that are too large, or that the real one lacks, and can choose the wrong order."], "caution": "The crystal's structure or ground state is in some doubt; see the notes after the results.", "structure": {"cell": {"a": 7.928, "c": 5.491}, "sites": [["Zr", "6g", 0.2443, 0, 0.25], ["Ti", "4d", "1/3", "2/3", 0], ["Ga", "6g", 0.5999, 0, 0.25]], "relaxed_in": "r²SCAN", "starting_structure": "a measured one from the Crystallography Open Database"}, "values": {"plasma_frequency_eV": 2.1, "rms_fermi_velocity_1e5_m_per_s": 2.27, "resistivity_times_mean_free_path_1e-16_ohm_m2": 27.0, "lowest_plasma_frequency_eV": 1.8, "highest_plasma_frequency_eV": 2.6, "resistivity_times_mean_free_path_along_best_axis_1e-16_ohm_m2": 19.0, "resistivity_times_mean_free_path_along_worst_axis_1e-16_ohm_m2": 34.3, "spin_polarisation_of_current_percent": -18}, "ground_state": {"method": "r²SCAN", "program": "dft", "energy_above_hull_meV_per_atom": 0, "magnetic_order": "ferromagnetic", "kind_of_order_is_decided_in_this_method": false}, "notes_on_the_results": {"notes": ["The plasma frequency is 1.80 eV in the ab plane and 2.60 along c, with a root mean square of 2.10.", "The resistivity times λ is 34.3 × 10⁻¹⁶ Ω m² in the ab plane and 19.0 along c, with a harmonic mean of 27.0.", "The mean plasma frequency is 1.34 eV for the majority spin and 1.62 eV for the minority spin, which add in squares. In these sums the two spins have 0.15 and 0.46 states per eV and atom, with root-mean-square velocities of 2.88 and 2.02 × 10⁵ m/s. With one relaxation time, the current's spin polarisation is 18%, in favour of the minority spin.", "The remaining notes are on the crystal's structure and ground state.", "The magnetic order is undecided, since the lowest states are too close to rank with confidence."]}, "run_times": {"this_property": ["r²SCAN single point with band energies, 7 runs (16 atoms, 480 k-points, spin-polarised): from 25 s (bands at 35 k-points) to 73 s (bands at 320 k-points) on 16 vCPUs (AMD EPYC), summing to 6.2 min.", "BoltzTraP2, band interpolation and Boltzmann transport, 4 runs (16 atoms): from 5 s (19 bands, 35 irreducible k-points) to 9 s (19 bands, 429 irreducible k-points) on 4 vCPUs (AMD EPYC), summing to 26 s.", "Together these used 1.7 vCPU-hours."]}}